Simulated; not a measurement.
{"formula": "HoCo3Cu2", "space_group": "P6/mmm", "property": "surface energy and work function", "of": {"face": "(1 0 -1 1)", "terminations": ["half a plane of Co, with half a plane of Cu at 0.49 Å and HoCo2 at 1.47 Å beneath it as cut", "half a plane of Cu, with half a plane of Co at 0.49 Å and Cu at 0.98 Å beneath it as cut"]}, "method": {"name": "r²SCAN on a slab", "program": "our DFT code", "known_error": "In our r²SCAN tests on four faces of Fe and Ni, work functions were 0.25 to 1.0 eV too low, and Fe's mean surface energy matched measurement; other magnets' are untested."}, "notes": ["The slab was started in the crystal's magnetic order, and no other was tried at the face.", "The surface stress is rough: in our test on one face of a metal, it went from 0.8 to 1.9 N/m with the mesh and the thickness.", "The moments are sizes, for each element's outermost atoms, however deep those lie. Each is within a sphere whose radius is about 0.4 of its atom's shortest bond, so a change in that bond at the face changes the value by that alone.", "The cut isn't flat, but goes round some atoms.", "The slab's two sides differ, so its energy and stress are their means, and any pair of numbers is in the order of the terminations.", "The slab is bare and stoichiometric. A learned potential (PET-OMat) chose its cut and starting positions, from which r²SCAN relaxed it, with its middle held. A reconstruction may have been missed, and no other thickness was tried.", "The remaining notes are on the crystal's structure and ground state.", "Ho is calculated as trivalent, with its 4f electrons held in the core, so their moment and levels are left out. Its PAW file is pslibrary's, regenerated with an added f projector that was set by agreement with VASP.", "r²SCAN puts the magnetic metals Cr, Fe and Co too low in energy beside many of their compounds, so one that has been made can seem unstable, most of all where that element is among its competing phases.", "r²SCAN can give a metal moments that are too large, or that the real one lacks, and can choose the wrong order."], "structure": {"cell": {"a": 4.844, "c": 4.105}, "sites": [["Ho", "1a", 0, 0, 0], ["Co", "3g", 0.5, 0, 0.5], ["Cu", "2c", "1/3", "2/3", 0]], "relaxed_in": "r²SCAN", "starting_structure": "a calculated one from the Materials Project", "slab": {"atoms": 48, "thickness_A": 11.7, "surface_cell": {"a": 4.84, "b": 11.74, "gamma": 90.0}}}, "values": {"mean_surface_energy_J_per_m2": 2.0, "work_function_eV": [4.09, 4.19], "mean_tensile_surface_stress_averaged_over_directions_N_per_m": 0.9, "outer_atoms_move_out_from_slab_middle_A": [{"Co": -0.14}, {"Cu": -0.06}], "moment_within_spheres_of_topmost_atoms_μB": [{"Co": 1.96}, {"Co": 1.91}], "their_moment_within_spheres_in_the_crystal_μB": [{"Co": 1.73}, {"Co": 1.73}]}, "ground_state": {"method": "r²SCAN", "program": "our DFT code", "energy_above_hull_meV_per_atom": 46, "magnetic_order_without_4f_moments": "antiferromagnetic"}, "notes_on_the_results": {"notes": ["The cut breaks 21.1 Co–Cu (2.48 Å), 21.1 Ho–Co (3.17 Å), 8.8 Ho–Cu (2.80 Å), 7.0 Co–Co (2.42 Å) and 5.3 Cu–Cu (2.80 Å) bonds per nm², for the two new faces together.", "Another cut of this face gives 1.97 J/m², as the mean of its two sides.", "Another cut of this face gives 2.02 J/m²."]}, "run_times": {"this_property": ["The learned potential PET-OMat, first guess at the structure, which DFT may not use (12 atoms): 11 s on 4 vCPUs (AMD EPYC).", "The learned potential PET-OMat, screening and relaxations of candidate slabs, 3 runs (at most 96 atoms): from 39 s (1 face) to 4.5 min (12 faces) on 16 vCPUs, summing to 7.2 min.", "Our DFT code, r²SCAN relaxation in a fixed cell, 5 runs (spin-polarised, cell with vacuum): from 41 s (24 atoms, 64 k-points, 4 steps) to 9.0 min (48 atoms, 32 k-points, 5 steps) on 16 vCPUs (AMD EPYC), summing to 27 min.", "Our DFT code, r²SCAN single point, 8 runs (spin-polarised): from 30 s (12 atoms, 1,152 k-points) to 8.6 min (48 atoms, 60 k-points, cell with vacuum) on 16 vCPUs (AMD EPYC), summing to 32 min.", "Together these used 17 vCPU-hours.", "These runs were for 5 cuts of its faces together."]}}